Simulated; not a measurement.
{"formula": "In3GaN4", "space_group": "Cm", "property": "point defect", "of": {"defect": "Sn on In's site", "site": ["In", "2a", 0.4888, 0, 0.4893]}, "method": {"name": "DD-RSH-CAM supercell at one k-point, with the atoms relaxed from where r²SCAN left them after a search in PBEsol, and corrected for its size, with r²SCAN's changes of energy in a larger supercell of 144 atoms", "program": "VASP 6.6.1, with our DFT code for the band gap and the permittivities, and pydefect 0.10.1 for the correction", "known_error": "Seventeen donors' levels were 0.19 eV from measured ones on average, but the six deeper than 0.1 eV were 0.4 off and the worst 1.7; those tests had no larger supercell and no relaxation in the hybrid."}, "notes": ["Those differ slightly, which adds to the error of any difference between the runs, and can by itself fail a check.", "Only the nearest neighbours are listed, so longer bonds may be left out. An element's sites are numbered in the order in which the structure lists them.", "A shallow level's depth isn't the hybrid's own, since the model takes its mass and permittivity from the study in r²SCAN."], "caution": "Some of these results are doubtful; see the notes after them.", "values": {"host_band_gap_eV": 0.98, "stable_charges": [1, 0], "further_charges_may_be_stable": true, "transition_levels": [{"charges": "+1/0", "above_valence_band_eV": 0.98, "below_conduction_band_eV": 0.0, "kind": "shallow donor"}]}, "structure": {"cell": {"a": 12.681, "b": 3.449, "c": 5.992, "beta": 117.93}, "sites": [["In", "2a", 0, 0, 0], ["In", "2a", 0.2441, 0, 0.9068], ["In", "2a", 0.4888, 0, 0.4893], ["Ga", "2a", 0.7457, 0, 0.4176], ["N", "2a", 0.1947, 0, 0.2137], ["N", "2a", 0.4337, 0, 0.0975], ["N", "2a", 0.6827, 0, 0.6624], ["N", "2a", 0.9213, 0, 0.5933]], "relaxed_in": "r²SCAN", "starting_structure": "an ordered model of a disordered alloy, made by putting other elements into a structure from the Materials Project or the Crystallography Open Database and relaxing it with the learned potential PET-OMat"}, "ground_state": {"method": "r²SCAN", "program": "our DFT code", "energy_above_hull_meV_per_atom": 47, "magnetic_order": "none"}, "notes_on_the_results": {"notes": ["Charges from +1 to −1 were calculated, in a supercell of 72 atoms whose images lie 10.3 Å apart. There, at one mean-value k-point, away from Γ, VASP relaxed 30 defect structures with PBEsol, and then, with r²SCAN, the best at each charge that the defect held. A relaxation stops, often at its first step in the second functional, once it is predicted to gain under 4 meV more in the first or 8 meV in the second, and that gain is counted. One that runs out of steps may have up to 50 meV left. The size correction (after Kumagai and Oba) uses a static permittivity of 11.9 to 13.2 by axis, from our DFT code's perturbation theory with r²SCAN. That functional gives this crystal a direct gap of only 0.33 eV, so the permittivity is a rough one, from a coarse k-mesh that avoids the points of high symmetry. Each of three sites of In had its own search through the charges. The numbers here are for the site In3, on which the defect costs least in r²SCAN, to within 0.05 eV, at a charge of +1.", "VASP then relaxed the perfect cell and two of the defect's structures in DD-RSH-CAM, on the same lattice. The perfect cell's atoms moved by up to 0.01 Å, which gained 0.01 eV, and the defect's structures were given the same moves beforehand. The valence-band top is the perfect cell's highest level, moved by r²SCAN's step from its k-point to the true top. The gap of 0.98 eV is DD-RSH-CAM's by our DFT code on r²SCAN's structure, plus the 0.01 eV by which relaxing widened it at the cell's k-point. DD-RSH-CAM's share of exact exchange falls from 100% at short range to 12% at long range, which is the inverse of the crystal's electronic permittivity, and is half way between at 0.4 Å.", "With r²SCAN, VASP also relaxed the states that are stable or nearly so in a larger supercell, of 144 atoms whose images lie 13.2 Å apart, and corrected them likewise. That changed their energies by −0.01 eV at +1. DD-RSH-CAM wasn't run in that cell, and its energies at those charges are given the same changes.", "As the Fermi level rises through the gap, the defect's charge goes from +1 to 0. (+1/0) is shallow: no deeper state of its electron was found, and a hydrogen-like model with a calculated band mass of 0.082 free-electron masses binds it by under 0.01 eV. No negative state was found to be stable in the gap.", "Counting from the valence-band top, the study from r²SCAN's energies, in HSE06's gap of 1.0 eV, has (+1/0) shallow, under 0.01 eV from the conduction-band bottom by a hydrogen-like model.", "At a charge of +1, it has 4 N at 2.04 to 2.10 Å, where In had 4 N at 2.11 to 2.18 Å.", "In DD-RSH-CAM some of the charge is in a band at a charge of 0, so that state is left out.", "The defect's own relaxation in DD-RSH-CAM gained 0.00 eV at +1.", "At a charge of −1 the extra electrons spread widely from each of the search's usual starting structures that settled in PBEsol, whose conduction band lies too low. So four distorted starting structures were relaxed again at a k-point where that band lies 0.84 eV higher. None gave a settled structure with those electrons localised in the gap. A DX centre isn't ruled out.", "The levels on the other sites are only for information, and are from r²SCAN's energies in the first supercell, counted from HSE06's valence-band top. On In1 it costs 0.01 eV more in mid-gap, and has (+1/0) shallow, under 0.01 eV from the conduction-band bottom by a hydrogen-like model. On In2 it costs 0.12 eV more in mid-gap, and has (+1/0) shallow, under 0.01 eV from the conduction-band bottom by a hydrogen-like model.", "These further numbers aren't settled. A state at a charge of 0 isn't counted, since some of the charge is in a band. If it is counted, then by DD-RSH-CAM's own states, at +1 and 0, (+1/0) lies 0.97 eV inside the conduction band. The energy of so spread an electron depends on the cell. At its one k-point, the perfect crystal's lowest empty level lies 1.39 eV above the conduction-band bottom, and the electron gains up to 0.22 eV by exchange with itself.", "The remaining notes are on the crystal's structure and ground state.", "Another structure of this formula, one from the Materials Project in space group P6_3mc, lies 26 meV per atom below the crystal.", "In r²SCAN, a gap as narrow as this crystal's is often half the real one, or less."]}, "run_times": {"this_property": ["Our DFT code, r²SCAN DFPT permittivity and Born charges with their ground state (8 atoms, 384 k-points, further k-points of its own for the field's response): 45 s on 16 vCPUs (AMD EPYC).", "Our DFT code, RPA@r²SCAN dielectric matrix at one q-point with its ground state (8 atoms, 6 k-points, 1,039 empty bands, 150 eV screening cutoff): 21 s on 16 vCPUs (AMD EPYC).", "Our DFT code, DD-RSH-CAM single point (8 atoms, 135 k-points): 55 s on 16 vCPUs (AMD EPYC).", "Our DFT code, DD-RSH-CAM's screened stand-in single point with band energies (8 atoms, 135 k-points, bands at 1 k-point): 74 s on 16 vCPUs (AMD EPYC).", "Our DFT code, r²SCAN single point (8 atoms, 80 k-points): 6 s on 4 vCPUs (Intel Xeon 6975P-C).", "Our DFT code, HSE06 single point with band energies (8 atoms, 135 k-points, bands at 1 k-point): 65 s on 16 vCPUs (AMD EPYC).", "Our DFT code, r²SCAN single point with band energies (8 atoms, 225 k-points, bands at 4 k-points): 16 s on 4 vCPUs (Intel Xeon).", "Our DFT code, r²SCAN DFPT permittivity and Born charges with their ground state (8 atoms, 80 k-points): 64 s on 16 vCPUs (AMD EPYC).", "Our DFT code, r²SCAN DFPT Γ-point phonons with their ground state (8 atoms, 80 k-points): 5.4 min on 16 vCPUs (AMD EPYC).", "pydefect, finite-size charge corrections, 29 runs: 2 to 3 s each on 4 vCPUs, summing to 70 s.", "Its runs, timed or not, include those on the perfect crystal, and the semilocal search for the defect's structures."]}}